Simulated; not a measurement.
{"property": "charge levels of a point defect", "host": "diamond", "formula": "C", "space_group": "Fd-3m", "defect": "Al on a site of C", "symbol": "Al_C", "method": "The defects' values and the gaps are calculated by DFT, and not measured. The main ones are the hybrid HSE06's, with r²SCAN's beside them where those were obtained. The program is the DFT code, a plane-wave PAW code, at 420 eV, with one mean-value k-point in each supercell. In every functional the cell is held at r²SCAN's lattice, and the host's sites and the distances between them are r²SCAN's. At each charge r²SCAN relaxed many starts in the small cell (sites, bonds made or broken, spins and random moves), and the best of those in the main cell. HSE06 then relaxed the best few at the charges that might be stable, with further starts where a carrier might settle on one atom. In the main cell the lowest states' energies add r²SCAN's change from that k-point to a 2×2×2 mesh. Charged cells have Kumagai and Oba's correction (Phys. Rev. B 89, 195205), by our own code, with the static permittivity. Band edges are the perfect crystal's in the same functional, a hybrid's from a coarse mesh plus r²SCAN's change to a fine one, and they aren't shifted to the measured gap. As a check of the size, r²SCAN's lowest structures were relaxed again in the large cell. There is no spin–orbit coupling, dispersion term or vibrational energy. Each run's spin is collinear and fixed. Open shells with no net spin were tried only on dangling bonds in a covalent crystal, or where some moments had turned over by themselves. Holes on separate anions were mostly tried only with parallel spins, so their net spin is undecided.", "known_error": "Against 60 measured levels of pairs, most of them in Si and none a deep one in an oxide, this method's HSE06 missed by 0.09 eV on average and by at most 0.42, so close levels or spins may be in the wrong order, and 14 of the 60 came out metastable or at or beyond a band's edge. Against 18 measured binding energies HSE06 missed by 0.21 eV on average and by at most 0.74, nearly always binding too strongly. Other functionals' values weren't checked against measurements. Levels in wide-gap oxides and nitrides are probably less sure, since they move with the share of exact exchange. The large cell moved about 95% of r²SCAN's levels and bindings by 0.09 eV or less, though it tends to move a layered host's further. Searching 61 defects again, with three times the random moves, found a lower state in HSE06 for 5 of them, by 0.2 to 0.5 eV, and at 7 of 183 stable charges.", "definitions": "Each charge has the lowest sites, shape and spin that were found for it, so a level may join states on unlike sites. Levels are thermodynamic. Stable charges, structures and unlabelled values are HSE06's. A level at or just beyond an edge is of a localised state, and may lie inside the real gap, above all where HSE06's is too narrow. Another functional's values are for the same charges, from its own valence band, and may lie outside its own gap. They're left out where no such state was obtained in it, or its lowest isn't counted. A state isn't counted if a carrier has over 30% of its weight spread on the far half of the atoms, so shallow, hydrogen-like levels are missing, and such a donor or acceptor shows as charged across the gap. Nor is one in which the host breaks down at an extreme charge, by joining its anions with more holes than the parts bring or by further atoms leaving their sites, though most that have a milder charge's shape do count, as do most pairs with v_O at +2. Such states weren't searched in full. A state's energy is its cell's less the perfect cell's, with its electrons exchanged at the valence band's top and no reservoir for its atoms. Its nearest atoms are in Å from its middle. An atom's moment is the spin in its share of the cell, which can be a neighbour's dangling bond's. A small v is a vacancy.", "notes_with_values_in_HSE06_unless_they_name_another_method": [], "band_gap_eV": {"HSE06": 5.3, "r2SCAN": 4.36}, "stable_charges_in_HSE06": [1, 0, -1], "charge_transition_levels": [{"transition": "(+1/0)", "above_valence_band_eV": {"HSE06": 0.09, "r2SCAN": -0.12, "r2SCAN_in_the_large_cell": -0.05}, "below_conduction_band_in_HSE06_eV": 5.22}, {"transition": "(0/-1)", "above_valence_band_eV": {"HSE06": 0.88, "r2SCAN": 0.57, "r2SCAN_in_the_large_cell": 0.6}, "below_conduction_band_in_HSE06_eV": 4.43}], "states": [{"method": "HSE06, with r²SCAN's change to the finer mesh in its energy", "charge": 3, "stable_for_fermi_levels_eV": null, "net_spin_μB": 0, "structure": "One Al lies on a 4-fold site of C, with 4 C at 1.75 to 1.83 Å.", "energy_eV": {"HSE06": -276.822}, "of_which_Kumagai_Oba_correction_eV": 2.2}, {"method": "HSE06, with r²SCAN's change to the finer mesh in its energy", "charge": 2, "stable_for_fermi_levels_eV": null, "net_spin_μB": 3, "structure": "One Al lies on a 4-fold site of C, with 4 C at 1.81 to 1.83 Å. Its largest moments, in μB, are 0.36 on C, 0.28 on C, 0.28 on C, 0.27 on C and 0.21 on Al.", "energy_eV": {"HSE06": -278.24}, "of_which_Kumagai_Oba_correction_eV": 1.142}, {"method": "HSE06, with r²SCAN's change to the finer mesh in its energy", "charge": 1, "stable_for_fermi_levels_eV": [0.0, 0.09], "net_spin_μB": 2, "structure": "One Al lies on a 4-fold site of C, with 4 C at 1.76 to 1.82 Å. Its largest moments, in μB, are 0.28 on C, 0.28 on C, 0.28 on C and 0.14 on Al.", "energy_eV": {"HSE06": -278.841}, "of_which_Kumagai_Oba_correction_eV": 0.303, "nearest_atoms": ["Al 0.00 0.00 0.00", "C 1.01 -1.01 -1.01", "C 1.01 1.06 1.06", "C -1.07 1.06 -1.01", "C -1.07 -1.02 1.07"], "next_state_found": {"method": "HSE06", "higher_by_eV": {"HSE06": 0.28}, "net_spin_μB": 0, "structure": "One Al lies on a 4-fold site of C, with 4 C at 1.76 to 1.87 Å."}}, {"method": "HSE06, with r²SCAN's change to the finer mesh in its energy", "charge": 0, "stable_for_fermi_levels_eV": [0.09, 0.88], "net_spin_μB": 1, "structure": "One Al lies on a 4-fold site of C, with 4 C at 1.77 to 1.85 Å. Its largest moments, in μB, are 0.38 on C.", "energy_eV": {"HSE06": -278.754}, "of_which_Kumagai_Oba_correction_eV": 0, "nearest_atoms": ["Al 0.00 0.00 0.00", "C 1.06 -1.00 -1.00", "C -1.00 1.06 -1.00", "C -1.00 -1.00 1.06", "C 1.06 1.07 1.07"]}, {"method": "HSE06, with r²SCAN's change to the finer mesh in its energy", "charge": -1, "stable_for_fermi_levels_eV": [0.88, 5.3], "net_spin_μB": 0, "structure": "One Al lies on a 4-fold site of C, with 4 C at 1.77 to 1.78 Å.", "energy_eV": {"HSE06": -277.875}, "of_which_Kumagai_Oba_correction_eV": 0.257, "nearest_atoms": ["Al 0.00 0.00 0.00", "C -1.02 1.02 -1.02", "C 1.03 1.02 1.02", "C -1.02 -1.03 1.02", "C 1.02 -1.02 -1.02"]}], "search": {"charges_tried": [-3, -2, -1, 0, 1, 2, 3], "r2SCAN_relaxations_in_the_small_cell": 288, "r2SCAN_relaxations_in_the_main_cell": 13, "HSE06_relaxations": 7}, "host_crystal": {"lattice": "relaxed in r²SCAN", "primitive_cell_Å": ["0.0000 1.7800 -1.7800", "-1.7800 -1.7800 0.0000", "0.0000 1.7800 1.7800"], "atoms_Å": ["C -1.3350 0.4450 -1.3350", "C -0.4450 1.3350 1.3350"], "static_permittivity_in_r2SCAN_xx_yy_zz": [5.8, 5.8, 5.8], "supercells": {"small": {"atoms": 96, "nearest_image_Å": 8.7}, "main": {"atoms": 216, "nearest_image_Å": 10.7, "matrix": [[-3, 0, 3], [-3, 0, -3], [-3, -6, -3]], "k_point": [0.23, -0.23, -0.25]}, "large": {"atoms": 512, "nearest_image_Å": 14.2}}}, "run_times": ["search of many r²SCAN relaxations, four at a time, in the small cell, 7 runs (96 atoms): 119 to 865 s each on 16 vCPUs (AMD EPYC).", "r²SCAN relaxation, in the main cell, 14 runs: 28 to 169 s each on 8 vCPUs (AMD EPYC).", "HSE06 band edges, in the primitive cell (2 atoms): 8 s on 32 vCPUs (AMD EPYC).", "r²SCAN band edges, in the primitive cell, 2 runs (2 atoms): 6 to 27 s each on 32 vCPUs (AMD EPYC).", "HSE06 relaxation, in the main cell, 8 runs: 4 to 13 s each on one H100.", "r²SCAN single point, in the main cell on 2×2×2 k-points, 14 runs: 34 to 102 s each on 16 vCPUs (AMD EPYC).", "r²SCAN single point, in the main cell, 6 runs: 29 to 51 s each on 8 vCPUs (AMD EPYC).", "r²SCAN relaxation, in the large cell: 44 s on 32 vCPUs (AMD EPYC).", "r²SCAN relaxation, in the large cell, 4 runs: 5 to 10 s each on one H100."]}